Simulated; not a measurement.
{"formula": "YPtSb", "space_group": "F-43m", "property": "relaxed structure and ground state", "method": {"name": "BLYP", "program": "dft", "in_general": "The crystal is relaxed with density functional theory in a plane-wave PAW code, using BLYP, a GGA functional, with spin. DFT starts from a learned potential's guess (PET-MAD or PET-OMat) where that lies near the starting structure, and from the starting structure too where the guess goes far. A few collinear magnetic orders are tried wherever a moment survives, and the relaxation keeps the starting symmetry unless such an order lowers it. All this is at 0 K, for perfectly ordered crystals, without zero-point energy, spin–orbit coupling, a Hubbard U or long-range dispersion forces."}, "values": {"volume_Å3_per_atom": 25.51, "density_g_per_cm3": 8.8, "formation_energy_eV_per_atom": -1.25, "band_gap_eV": 0.0, "magnetic_order": "none"}, "structure": {"cell": {"a": 6.739}, "sites": [["Y", "4a", 0, 0, 0], ["Pt", "4c", 0.25, 0.25, 0.25], ["Sb", "4b", 0.5, 0.5, 0.5]], "relaxed_in": "BLYP", "starting_structure": "a measured one from the Crystallography Open Database", "before_relaxation": {"space_group": "F-43m", "cell": {"a": 6.516}, "sites": [["Y", "4a", 0, 0, 0], ["Pt", "4c", 0.25, 0.25, 0.25], ["Sb", "4b", 0.5, 0.5, 0.5]]}}, "measured": ["Measured at an unlisted temperature: a = 6.516 Å (Proc. Rare Earth Res. Conf., 11th 2, 642, 1974; COD 1537831). The relaxed volume is 10.6% larger."], "notes_on_the_results": {"notes": ["Relaxed YPtSb: space group F-43m, 3 atoms in the primitive cell, 25.51 Å³ per atom, 8.80 g/cm³", "Neighbours: Y has 4 Pt at 2.92 Å and 6 Sb at 3.37 Å. Pt has 4 Y at 2.92 Å and 4 Sb at 2.92 Å. Sb has 4 Pt at 2.92 Å and 6 Y at 3.37 Å.", "Formation energy: −1.250 eV per atom, from hcp Y (space group P6_3/mmc), fcc Pt (space group Fm-3m) and rhombohedral Sb (space group R-3m).", "Magnetism: no moments. No lower state came from starting with parallel spins.", "Band gap (BLYP): none, or under 0.05 eV, as the valence and conduction bands touch or nearly do. They are at most 0.01 eV apart, and the search goes no further. The density of states at the Fermi level, averaged over about 0.1 eV, is under 0.02 per eV per atom."]}, "run_times": {"this_calculation": ["BLYP single point, 4 runs (3 atoms): from 4 s (432 k-points, light settings) to 7 s (432 k-points, spin-polarised, light settings) on 4 vCPUs (Intel Xeon), summing to 22 s.", "BLYP relaxation, 2 runs (3 atoms): 7 s (8×8×8 k-mesh, 4 steps) and 9 s (14×14×14 k-mesh, 2 steps) on 4 vCPUs (Intel Xeon).", "BLYP single point with band energies, 3 runs (3 atoms, 8×8×8 k-mesh): from 6 s (bands at 2 k-points) to 13 s (bands at 298 k-points) on 4 vCPUs (Intel Xeon), summing to 31 s.", "Together these used 4.6 vCPU-minutes."]}}